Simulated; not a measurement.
{"fragment": "MoO2I", "formula": "MoO2I", "covered_by": "C*, 10 in the cell, or 8.9 a nm²", "face": "Mo(110)", "about": "Part of a network of reactions for the thermal atomic layer deposition of Mo on itself. The slab was cut from the crystal at rev-vdW-DF2's lattice (a = 3.149 Å), and is 6.7 Å thick, with its lowest 50% of atoms held. In rev-vdW-DF2's tests of this slab with Cl, CO and an adatom, a finer k-mesh than the energies' moved an energy of adsorption by up to 0.03 eV (1.5%), a wider cell (where the site was the same) by 0.02 eV (0.8%), and more held layers by 0.02 eV (0.9%), where the percentages are of those energies' mean size. ", "method": "Plane-wave PAW DFT in our DFT code. rev-vdW-DF2 made the structures and vibrations, from starts that learned potentials proposed, and r²SCAN+rVV10, optB88-vdW and RPBE are single points on those structures. optB88-vdW is close kin to rev-vdW-DF2, so their agreement shows little. RPBE has no dispersion, so it binds large fragments too weakly, to the slab and to each other. A star marks what is adsorbed. Energies are electronic, with no zero-point energy unless they say so. PET-MAD ran with D3 dispersion. The slab is Mo64, with its lowest 32 atoms held, in a cell of 1.12 nm² by 22.5 Å, with a dipole correction. Its k-mesh is 2×2 shifted for structures and 3×3 for energies, which are extrapolated from a Gaussian smearing of 0.2 eV. Each energy had a search for lower electronic states. rev-vdW-DF2's also tested for a magnet, and the other methods have spin only where it found one. In a bond or a structure the slab's atoms are marked (s) and the layer's (l), and z is from the slab's highest atom under the layer alone. Atoms count as bonded within 1.22 times the sum of their covalent radii plus 0.1 Å, and hollows of different stacking aren't told apart. Wavenumbers are with the slab held still, so by the reduced mass the stretch of a bond to one of its atoms is too low, by up to about half where that atom is much the lighter. The layer is held still too, so the stretch of a heavy atom's bond to one of its light atoms can be several times too low. The layer's copies are spectators, and whatever the equation names is added to them. Every structure has that same count, which stay whole on the slab but are arranged anew, and its energy is taken against the layer alone, as its own search arranged it, which needn't be the lowest way. What is added can squeeze the spectators into the rest of a small cell, which can cost more than on a wide face at this coverage. Only a metal atom that is added, bare or in a complex, may bond to spectators, and not if one of its ligands is their like. Any other bond to one counts as another species, and so as another step. Whether such a layer would form, or last at a process's temperature, isn't tested here.", "the_layer_alone_in_rev-vdW-DF2": {"copies_by_their_bonds": {"C to 3 Mo": 3, "C to 5 Mo": 3, "C to 6 Mo": 2, "C to 4 Mo": 2}, "copies_under_a_slab_atom": 4, "it_rebuilds_the_face": "It moves atoms of the slab by up to about 1.5 Å."}, "known_errors": ["Against 9 binding energies of H, O and small molecules on Ru, Rh and Ir, derived from measurements, the mean absolute error was 0.33 eV (29% of the mean size) in rev-vdW-DF2, 0.49 (43%) in r²SCAN+rVV10, 0.33 (29%) in optB88-vdW and 0.29 (25%) in RPBE. In rev-vdW-DF2, all of them were too strong. RPBE's error is mostly that of NH₃ and two alkanes, which it binds too weakly or not at all. In rev-vdW-DF2, 7 differences between them of over 0.2 eV (0.61 on average) were 25% off, and 100% had the right sign. So rev-vdW-DF2 missed our pass mark (0.2 eV and 25%, with differences under 50% off and 85% right in sign). Trends between faces are barely tested. No measured case had a halogen, a precursor or a large ligand, or was on Mo or a compound.", "In all 26 whole reactions that were checked against tabulated enthalpies (of metal halides, carbonyls and RuO₄), all four methods put the way from the gaseous precursor to the film too far uphill, by a mean 1.6 to 1.9 eV a molecule (47% to 57% of the mean size). Their spread doesn't show this error, and how it's shared among the steps is unknown.", "That check is of clean faces. Among spectators only two values were checked, water's binding among O on Ru and CO's barrier to burning among O on Rh (with 0.44 of a layer, against the measured 0.5), and the mean absolute error was 0.18 eV (20% of the mean size) in rev-vdW-DF2, 0.33 (37%) in r²SCAN+rVV10, 0.18 (21%) in optB88-vdW and 0.27 (30%) in RPBE. These are too few for a pass.", "A lower arrangement may exist. A fragment that is no step's reactant has seldom had such a start.", "Of 161 random states and tops on covered faces, a search twice as long from another seed found one lower by over 0.1 eV for 29 (18%), by 1.12 eV at most, and only a higher one for 25. It found one for 1 of the 2 that had none.", "In 14 random cases with no spin in the narrower cells, VASP's r²SCAN+rVV10 gave the saddles' heights over their two ends within 0.008 eV of this program's on average (1.0% of their mean size), and 0.04 eV at worst."], "search": "The learned potential PET-MAD relaxed 56 starts, and then 32 changes to the lowest. One more had DFT's state on the clean face, held while the spectators settled. Some were set aside, as it broke up (10 starts); two spectators came within bonding distance (8 starts). Another learned potential relaxed the lowest again. DFT relaxed 6 of the proposed structures. The given state is from one that was taken from the path of a step.", "reaction": "MoO2I(g) → MoO2I*", "its_energy_eV": {"covered": {"rev-vdW-DF2": -6.7, "r²SCAN+rVV10": -6.83, "optB88-vdW": -6.6, "RPBE": -4.81, "range": "2.02 eV, 32% of their mean size (0.23 eV without RPBE)", "signs": "agree"}}, "in_rev-vdW-DF2": {"bonded": "Mo to 4 Mo; I to 1 Mo; O to 3 Mo; O to 1 Mo", "bonds_to_the_slab_Å": {"Mo1–Mo(s)": [2.43, 2.71, 2.9, 3.12], "I2–Mo(s)": [2.8], "O3–Mo(s)": [2.12, 2.14, 2.23], "O4–Mo(s)": [1.9]}, "own_bonds_Å": {"Mo1–I2": 2.84, "Mo1–O3": 1.96, "Mo1–O4": 1.92}, "bader_charge_e": -1.55, "bader_charges_e": {"Mo1": 0.98, "I2": -0.42, "O3": -1.16, "O4": -0.96}, "work_function_eV": {"the_layer_alone": 5.08, "with_it": 4.73}, "wavenumbers_cm-1": "30 76 110 131 157 187 217 319 383 445 562 633", "to_the_nearest_spectators_Å": ["O4–C(l) 3.24", "Mo1–C(l) 3.67", "O3–C(l) 3.71"], "structure_Å": "Mo1 0.00 0.00 0.84; I2 1.15 -1.87 2.63; O3 0.51 1.84 0.39; O4 -1.70 -0.46 1.61; Mo(s) 0.06 -1.07 -1.34; Mo(s) -0.97 1.71 -1.28; Mo(s) 1.78 1.45 -1.26; Mo(s) -2.52 -0.38 -0.10; Mo(s) 1.11 -3.45 0.32; Mo(s) 0.11 3.87 -0.16; C(l) -4.34 0.60 0.07; C(l) 1.60 -2.46 -1.36; C(l) 1.24 5.05 -1.32"}, "notes": ["So that value says nothing of the layer's effect, and isn't given."], "doubts": ["Some of these results are doubtful; see the notes after them."], "notes_on_the_results": {"doubts": ["MoO2I*, with the layer, moves an atom of the slab by about 1.74 Å, so it doesn't simply lie on the face as that was cut."]}, "run_times": ["a search for a fragment's layers with the learned potential PET-MAD (82 atoms): 2,179 s on 16 vCPUs (AMD EPYC).", "anneals by molecular dynamics, and relaxations with a learned potential, and not DFT (74 atoms): 106 s on one shared H100.", "relaxations with a learned potential, and not DFT, 2 runs (74 to 78 atoms): 1 s each on one shared H100.", "rev-vdW-DF2 relaxation of a slab in our DFT code, 11 runs (74 to 78 atoms): 49 to 267 s each on 16 vCPUs (AMD EPYC, Intel Xeon).", "rev-vdW-DF2 single point on a slab in our DFT code, with a search for lower electronic states, 3 runs (74 to 78 atoms): 37 to 441 s each on 16 vCPUs (AMD EPYC).", "a search for a fragment's poses with the learned potential PET-MAD (68 atoms): 442 s on 16 vCPUs (AMD EPYC).", "a search for a fragment's poses among spectators with the learned potential PET-MAD (78 atoms): 287 s on 16 vCPUs (AMD EPYC).", "a search for spectators' places around a held fragment with the learned potential PET-MAD (78 atoms): 238 s on 16 vCPUs (AMD EPYC).", "r²SCAN+rVV10 single point on a slab in our DFT code, with a search for lower electronic states, 2 runs (74 to 78 atoms): 177 to 765 s each on 16 vCPUs (AMD EPYC, Intel Xeon).", "optB88-vdW single point on a slab in our DFT code, with a search for lower electronic states, 2 runs (74 to 78 atoms): 43 to 55 s each on 16 vCPUs (AMD EPYC).", "RPBE single point on a slab in our DFT code, with a search for lower electronic states, 2 runs (74 to 78 atoms): 40 to 55 s each on 16 vCPUs (AMD EPYC, Intel Xeon).", "rev-vdW-DF2 force constants of an adsorbate by finite differences in our DFT code (78 atoms): 1,430 s on 16 vCPUs (Intel Xeon)."]}